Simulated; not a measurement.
{"formula": "ZnSO4·7H2O", "space_group": "P2_12_12_1", "property": "relaxed structure and ground state", "method": {"name": "vdW-DF2", "program": "VASP 6.6.1", "in_general": "The crystal is relaxed with density functional theory in VASP, a plane-wave PAW code, using vdW-DF2, a nonlocal van der Waals functional, with spin. DFT starts from a learned potential's guess (PET-MAD or PET-OMat) where that lies near the starting structure, and from the starting structure too where the guess goes far. A few collinear magnetic orders are tried wherever a moment survives, and the relaxation keeps the starting symmetry unless such an order lowers it. All this is at 0 K, for perfectly ordered crystals, without zero-point energy, spin–orbit coupling or a Hubbard U. VASP gives the energies, forces and stresses, and our own optimiser moves the atoms and the cell, with the stress corrected for the finite cutoff."}, "values": {"volume_Å3_per_atom": 9.39, "density_g_per_cm3": 1.88, "formation_energy_eV_per_atom": -1.072, "band_gap_eV": 4.26, "least_direct_gap_eV": 4.28, "magnetic_order": "none"}, "structure": {"cell": {"a": 6.845, "b": 12.085, "c": 12.265}, "sites": [["Zn", "4a", 0.0412, 0.081, 0.3949], ["H", "4a", -0.007, 0.5206, 0.3685], ["H", "4a", 0.0135, 0.8958, 0.5247], ["H", "4a", 0.023, 0.6384, 0.8889], ["H", "4a", 0.0533, 0.5696, 0.482], ["H", "4a", 0.1036, 0.2674, 0.2789], ["H", "4a", 0.126, 0.7649, 0.1975], ["H", "4a", 0.0911, 0.9064, -0.0042], ["H", "4a", 0.2183, 0.5832, 0.9375], ["H", "4a", 0.162, 0.7831, 0.9669], ["H", "4a", 0.1909, 0.8774, 0.4447], ["H", "4a", 0.1884, 0.4209, 0.7238], ["H", "4a", 0.1977, 0.9212, 0.7239], ["H", "4a", 0.2404, 0.5422, 0.6809], ["H", "4a", 0.2537, 0.9538, 0.2457], ["S", "4a", 0.0053, 0.2226, 0.8227], ["O", "4a", 0.003, 0.244, 0.332], ["O", "4a", 0.0171, 0.348, 0.8243], ["O", "4a", 0.0682, 0.5042, 0.4349], ["O", "4a", 0.0744, 0.1765, 0.9293], ["O", "4a", 0.0645, 0.9166, 0.4527], ["O", "4a", 0.1053, 0.6315, 0.9547], ["O", "4a", 0.1352, 0.1794, 0.7302], ["O", "4a", 0.2012, 0.6863, 0.6987], ["O", "4a", 0.1935, 0.0285, 0.2437], ["O", "4a", 0.1866, 0.862, 0.954], ["O", "4a", 0.2396, 0.5378, 0.1676]], "relaxed_in": "vdW-DF2", "starting_structure": "a measured one from the Crystallography Open Database", "before_relaxation": {"space_group": "P2_12_12_1", "cell": {"a": 6.772, "b": 11.728, "c": 11.973}, "sites": [["Zn", "4a", 0.0399, 0.0777, 0.3939], ["H", "4a", 0.015, 0.518, 0.374], ["H", "4a", 0.026, 0.885, 0.496], ["H", "4a", 0.038, 0.631, 0.903], ["H", "4a", 0.06, 0.568, 0.475], ["H", "4a", 0.085, 0.254, 0.271], ["H", "4a", 0.092, 0.754, 0.193], ["H", "4a", 0.122, 0.904, 0.005], ["H", "4a", 0.176, 0.585, 0.945], ["H", "4a", 0.186, 0.81, 0.965], ["H", "4a", 0.197, 0.871, 0.432], ["H", "4a", 0.21, 0.436, 0.714], ["H", "4a", 0.216, 0.912, 0.724], ["H", "4a", 0.238, 0.542, 0.695], ["H", "4a", 0.246, 0.964, 0.25], ["S", "4a", 0.0092, 0.2266, 0.817], ["O", "4a", 0.0047, 0.2392, 0.3293], ["O", "4a", 0.0171, 0.3511, 0.814], ["O", "4a", 0.0657, 0.5097, 0.4376], ["O", "4a", 0.0737, 0.1851, 0.9247], ["O", "4a", 0.0737, 0.9147, 0.4512], ["O", "4a", 0.1091, 0.627, 0.96], ["O", "4a", 0.1369, 0.1803, 0.7287], ["O", "4a", 0.1924, 0.6886, 0.7047], ["O", "4a", 0.1939, 0.0288, 0.2485], ["O", "4a", 0.2032, 0.8642, 0.964], ["O", "4a", 0.2269, 0.5318, 0.1726]]}}, "measured": ["The calculation began from the structure of COD 9017540 (Anderson et al., Mineralogical Magazine, 2005)."], "notes_on_the_results": {"notes": ["Relaxed ZnSO₄·7H₂O: space group P2_12_12_1, 108 atoms in the primitive cell, 9.39 Å³ per atom, 1.88 g/cm³", "Neighbours: Zn has 6 O at 2.11 to 2.22 Å [ZnO₆ octahedron, angles 86 to 97°]. H1, H2, H3, H4, H5, H6, H7, H8, H9, H11, H12, H13 and H14 have 1 O at 0.98 to 0.99 Å, and face 1 O at 1.75 to 1.95 Å (O–H···O 158 to 177°). H10 has 1 O at 0.99 Å, and faces 1 O at 1.74 Å (O–H···O 173°). S has 4 O (2 at 1.50, 1 at 1.52 and 1 at 1.53 Å). O1, O5, O6, O9, O10 and O11 have 2 H at 0.98 to 0.99 Å (105 to 109° apart) and 1 Zn at 2.11 to 2.22 Å. O2, O4, O7 and O8 have 1 S at 1.50 to 1.53 Å. O3 has 2 H at 0.98 Å (106° apart).", "The strongest bonds, judged by their lengths, form separate ZnO₆H₁₂, SO₄ and H₂O groups, and the shortest contact between those is H–O at 1.74 Å. Between atoms other than H it is O–O at 2.73 Å.", "DFT ends in this structure both from the starting structure and from a learned potential's guess.", "Formation energy: −1.072 eV per atom, from hcp Zn (space group P6_3/mmc), H₂ molecules, orthorhombic S₈ (space group Fddd) and O₂ molecules.", "Magnetism: no moments survive from a start with parallel spins.", "Band gap (vdW-DF2): 4.26 eV, indirect, from a point near k = (0.33, 0, 0) to Γ. The least direct gap is 4.28 eV, at Γ. Here k is in the reciprocal axes of the conventional cell."]}, "run_times": {"this_calculation": ["The learned potential PET-MAD, first guess at the structure, which DFT may not use (108 atoms): 69 s on 4 vCPUs (Intel Xeon).", "VASP, vdW-DF2 single point, 2 runs (108 atoms, 8 k-points, spin-polarised, light settings): 12 to 18 min each on 32 vCPUs (AMD EPYC).", "The learned potential PET-OMat, finite-difference Hessian to precondition DFT's relaxation, 4 runs (108 atoms): 48 to 65 s each on 4 vCPUs, summing to 3.7 min.", "VASP, vdW-DF2 relaxation, 3 runs (108 atoms): from 30 min (24 k-points, 3 steps) to 91 min (4 k-points, 21 steps) on 32 vCPUs, summing to 3.2 h.", "VASP, vdW-DF2 relaxation, unconverged (108 atoms, 4 k-points, 26 steps): 2.0 h on 32 vCPUs (Intel Xeon).", "VASP, vdW-DF2 single point with band energies (108 atoms, 12 k-points, bands at 62 k-points): 46 min on 32 vCPUs (AMD EPYC).", "Together these used 206 vCPU-hours."]}}